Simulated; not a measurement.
{"formula": "SrPt4Ag", "space_group": "F-43m", "property": "surface energy and work function", "of": {"face": "(1 1 0)", "termination": "half a plane of Pt, with SrPt2Ag at 1.34 Å beneath it as cut"}, "method": {"name": "r²SCAN on a slab", "program": "dft", "known_error": "In our r²SCAN tests, work functions were 0.2 eV too low on average and up to 0.7 (37 faces of 16 crystals), and five elements' mean surface energies within 21% of measurement; compounds' are untested."}, "notes": ["The surface stress is rough: in our test on one face of a metal, it went from 0.8 to 1.9 N/m with the mesh and the thickness.", "The cut leaves half of one plane on each side, and a face that ends in a whole plane can have very different values.", "The cut breaks 19.4 Sr–Pt (3.16 Å), 14.6 Pt–Ag (3.16 Å), 14.6 Pt–Pt (2.70 Å) and 4.9 Sr–Ag (3.30 Å) bonds per nm², for the two new faces together.", "The slab is bare and stoichiometric. A learned potential (PET-OMat) chose its cut and starting positions, from which r²SCAN relaxed it. A reconstruction may have been missed, and no other thickness was tried.", "The values leave out spin–orbit coupling."], "caution": "Some of these results are doubtful; see the notes after them.", "structure": {"cell": {"a": 7.628}, "sites": [["Sr", "4a", 0, 0, 0], ["Pt", "16e", 0.6246, 0.6246, 0.6246], ["Ag", "4c", 0.25, 0.25, 0.25]], "relaxed_in": "r²SCAN", "starting_structure": "a calculated one from the Alexandria database", "slab": {"atoms": 30, "thickness_A": 13.5, "surface_cell": {"a": 5.39, "b": 7.63, "gamma": 90.0}}}, "values": {"surface_energy_J_per_m2": 1.41, "work_function_eV": 4.2, "tensile_surface_stress_averaged_over_directions_N_per_m": 1.0, "outer_atoms_move_out_from_slab_middle_A": {"Pt": -0.09}}, "ground_state": {"method": "r²SCAN", "program": "dft", "energy_above_hull_meV_per_atom": 20, "magnetic_order": "none"}, "notes_on_the_results": {"notes": ["Relaxing moves Ag atoms by up to 1.3 Å, so the values are of a face that has rearranged, and may no longer end as it was cut.", "Another cut of this face gives 1.44 J/m², as the mean of its two sides."]}, "run_times": {"this_property": ["The learned potential PET-OMat, first guess at the structure, which DFT may not use (6 atoms): 17 s on 4 vCPUs (AMD EPYC).", "The learned potential PET-OMat, screening and relaxations of candidate slabs, 3 runs (at most 112 atoms): from 43 s (1 face) to 3.0 min (7 faces) on 16 vCPUs, summing to 4.5 min.", "r²SCAN relaxation in a fixed cell, 6 runs (cell with vacuum): from 15 s (24 atoms, 49 k-points, 4 steps) to 94 s (48 atoms, 28 k-points, 5 steps) on 16 vCPUs (AMD EPYC), summing to 4.5 min.", "r²SCAN single point, 8 runs: from 18 s (24 atoms, 121 k-points, cell with vacuum) to 1.7 min (48 atoms, 66 k-points, cell with vacuum) on 16 vCPUs (AMD EPYC), summing to 7.3 min.", "r²SCAN single point, 3 runs (6 atoms): from 93 s (1,815 k-points) to 3.4 min (2,200 k-points) on 4 vCPUs (Intel Xeon), summing to 6.7 min.", "Together these used 4.8 vCPU-hours.", "These runs were for 6 cuts of its faces together."]}}